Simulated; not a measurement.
{"material": "amorphous Si₀.₆B₀.₄O₁.₈ on 4H-SiC", "family": "amorphous insulators on GaN and silicon carbide", "design": {"channel": "4H-SiC", "host": "Si", "guest": "B", "share": 0.4, "nitrogen": 0}, "what": "one periodic stack of amorphous Si₀.₆B₀.₄O₁.₈ and 4H-SiC(0001), with two interfaces", "formula": "B16C120H24O84Si144", "method": "Quenched from the melt with the learned potential PET-MAD, and partly relaxed in r²SCAN with the channel's inner planes held. The barriers use this stack's line-up, HSE06 edges for the channel, and dielectric-dependent PBE0 edges for the vibrating glass. The channel is two mirrored halves, whose backs are capped with hydrogen and face each other across a gap.", "check_against_measurements": {"summary": "Barriers for holes were compared with 18 photoemission values from three groups, mostly of simple oxides on GaN. A change of insulator within one group's values was 0.63 eV off, against 1.03 eV for predicting no change, but among the metal oxides alone it was hardly better than predicting no change. Barriers for electrons failed the same check (1.6 eV off, no better than no change), and oxynitrides, the interface's own dipole and the other properties are unchecked.", "properties": {"barrier for holes": {"bar": "missed, with an error in a change of 0.63 eV, where 0.5 was allowed and predicting no change gives 1.03", "least_change_taken_as_resolved": "0.65 eV"}}, "failed": {"barrier for electrons": "an error in a change of 1.63 eV, against a bar of 0.50 and 1.60 for predicting no change"}}, "known_limit": "Against 12 measured cases on GaN and SiC, ten of this method's conduction edges were within about 0.8 eV, as often high as low. MgO's was about 3 eV too low, and that of an oxide of Al and Ti 1.5 eV too high. So a change in the barrier for electrons between insulators was no better than predicting none.", "caveats": ["By our own rule, a cell is partly crystallised if its cations' strongest Bragg peak is over half a perfect crystal's. Glassy ones have 0.15 to 0.4 of it, and some lie between.", "The hybrid's gaps of these glasses can miss those of real films by about 2 eV either way. Silica's is 9.9 eV against a measured 8.9 (Afanas'ev and Stesmans, 2000), and MgO's barriers on GaN are 2.3 eV for holes and 0.1 for electrons, against a measured 1.2 and 2.8 (Supardan and colleagues, 2019)."], "against_photoemission": "This very pair wasn't compared. In the check's SiO₂ on 4H-SiC, the insulator's conduction edge over the channel's valence edge is 0.13 eV above one group's measured value, and the barrier for holes is 0.88 eV above one group's measured value. This design may miss by another amount.", "quench_ps": 13.8, "partly_crystallised": false, "strongest_bragg_peak_of_the_cations": 0.163, "barriers_ev": {"electrons": 3.356, "holes": 3.9}, "r2scan_gap_at_one_k_point_ev": 3.119, "largest_force_left_ev_angstrom": 0.055, "structure_from_learned_potential": {"lattice_angstrom": [[9.228, 5.328, 0.0], [-9.228, 5.328, 0.0], [0.0, 0.0, 46.264]], "sites_fractional": [["Si", 0.999, 0.4929, 0.5938], ["Si", 0.168, 0.8369, 0.5933], ["Si", 1.0, 0.0073, 0.5924], ["Si", 0.169, 0.3301, 0.5915], ["Si", 0.3352, 0.6627, 0.5931], ["Si", 0.3328, 0.1654, 0.591], ["Si", 0.4973, 0.5021, 0.5911], ["Si", 0.671, 0.8313, 0.5919], ["Si", 0.496, 0.0011, 0.5933], ["Si", 0.6661, 0.3348, 0.5918], ["Si", 0.832, 0.6691, 0.5916], ["Si", 0.8283, 0.1656, 0.5904], ["C", 0.1663, 0.6656, 0.5814], ["C", 0.3324, 0.9987, 0.5777], ["C", 0.1675, 0.1657, 0.5776], ["C", 0.3307, 0.4983, 0.5776], ["C", 0.5017, 0.8343, 0.5807], ["C", 0.4991, 0.335, 0.579], ["C", 0.6655, 0.665, 0.5773], ["C", 0.8318, 0.0001, 0.5782], ["C", 0.6616, 0.1659, 0.5783], ["C", 0.8359, 0.5018, 0.5797], ["C", 0.0008, 0.8372, 0.5799], ["C", 0.0006, 0.3306, 0.5784], ["Si", 0.1664, 0.6663, 0.5389], ["Si", 0.3331, 0.9996, 0.5376], ["Si", 0.1666, 0.1662, 0.5374], ["Si", 0.3326, 0.4996, 0.5374], ["Si", 0.5003, 0.8337, 0.5386], ["Si", 0.4998, 0.3337, 0.5379], ["Si", 0.6663, 0.6663, 0.5373], ["Si", 0.8331, 0.9998, 0.5376], ["Si", 0.6651, 0.1661, 0.5377], ["Si", 0.8341, 0.5003, 0.5383], ["Si", 0.0006, 0.8346, 0.5384], ["Si", 0.0004, 0.3332, 0.5378], ["C", 0.1667, 0.5, 0.5244], ["C", 0.3333, 0.8333, 0.5244], ["C", 0.1667, 1.0, 0.5244], ["C", 0.3333, 0.3333, 0.5244], ["C", 0.5, 0.6667, 0.5244], ["C", 0.5, 0.1667, 0.5244], ["C", 0.6667, 0.5, 0.5244], ["C", 0.8333, 0.8333, 0.5244], ["C", 0.6667, 1.0, 0.5244], ["C", 0.8333, 0.3333, 0.5244], ["C", 0.0, 0.6667, 0.5244], ["C", 0.0, 0.1667, 0.5244], ["Si", 0.1667, 0.5, 0.4835], ["Si", 0.3333, 0.8333, 0.4835], ["Si", 0.1667, 1.0, 0.4835], ["Si", 0.3333, 0.3333, 0.4835], ["Si", 0.5, 0.6667, 0.4835], ["Si", 0.5, 0.1667, 0.4835], ["Si", 0.6667, 0.5, 0.4835], ["Si", 0.8333, 0.8333, 0.4835], ["Si", 0.6667, 1.0, 0.4835], ["Si", 0.8333, 0.3333, 0.4835], ["Si", 0.0, 0.6667, 0.4835], ["Si", 0.0, 0.1667, 0.4835], ["C", 0.1667, 0.6667, 0.4699], ["C", 0.3333, 0.0, 0.4699], ["C", 0.1667, 0.1667, 0.4699], ["C", 0.3333, 0.5, 0.4699], ["C", 0.5, 0.8333, 0.4699], ["C", 0.5, 0.3333, 0.4699], ["C", 0.6667, 0.6667, 0.4699], ["C", 0.8333, 0.0, 0.4699], ["C", 0.6667, 0.1667, 0.4699], ["C", 0.8333, 0.5, 0.4699], ["C", 0.0, 0.8333, 0.4699], ["C", 0.0, 0.3333, 0.4699], ["Si", 0.1667, 0.6667, 0.4291], ["Si", 0.3333, 0.0, 0.4291], ["Si", 0.1667, 0.1667, 0.4291], ["Si", 0.3333, 0.5, 0.4291], ["Si", 0.5, 0.8333, 0.4291], ["Si", 0.5, 0.3333, 0.4291], ["Si", 0.6667, 0.6667, 0.4291], ["Si", 0.8333, 0.0, 0.4291], ["Si", 0.6667, 0.1667, 0.4291], ["Si", 0.8333, 0.5, 0.4291], ["Si", 0.0, 0.8333, 0.4291], ["Si", 0.0, 0.3333, 0.4291], ["C", 1.0, 0.5, 0.4156], ["C", 0.1667, 0.8333, 0.4156], ["C", 0.0, 0.0, 0.4156], ["C", 0.1667, 0.3333, 0.4156], ["C", 0.3333, 0.6667, 0.4156], ["C", 0.3333, 0.1667, 0.4156], ["C", 0.5, 0.5, 0.4156], ["C", 0.6667, 0.8333, 0.4156], ["C", 0.5, 1.0, 0.4156], ["C", 0.6667, 0.3333, 0.4156], ["C", 0.8333, 0.6667, 0.4156], ["C", 0.8333, 0.1667, 0.4156], ["Si", 1.0, 0.5, 0.3747], ["Si", 0.1667, 0.8333, 0.3747], ["Si", 0.0, 0.0, 0.3747], ["Si", 0.1667, 0.3333, 0.3747], ["Si", 0.3333, 0.6667, 0.3747], ["Si", 0.3333, 0.1667, 0.3747], ["Si", 0.5, 0.5, 0.3747], ["Si", 0.6667, 0.8333, 0.3747], ["Si", 0.5, 1.0, 0.3747], ["Si", 0.6667, 0.3333, 0.3747], ["Si", 0.8333, 0.6667, 0.3747], ["Si", 0.8333, 0.1667, 0.3747], ["C", 0.1667, 0.6667, 0.361], ["C", 0.3333, 0.0, 0.361], ["C", 0.1667, 0.1667, 0.361], ["C", 0.3333, 0.5, 0.361], ["C", 0.5, 0.8333, 0.361], ["C", 0.5, 0.3333, 0.361], ["C", 0.6667, 0.6667, 0.361], ["C", 0.8333, 0.0, 0.361], ["C", 0.6667, 0.1667, 0.361], ["C", 0.8333, 0.5, 0.361], ["C", 0.0, 0.8333, 0.361], ["C", 0.0, 0.3333, 0.361], ["H", 0.1667, 0.6667, 0.3379], ["H", 0.3333, 0.0, 0.3379], ["H", 0.1667, 0.1667, 0.3379], ["H", 0.3333, 0.5, 0.3379], ["H", 0.5, 0.8333, 0.3379], ["H", 0.5, 0.3333, 0.3379], ["H", 0.6667, 0.6667, 0.3379], ["H", 0.8333, 0.0, 0.3379], ["H", 0.6667, 0.1667, 0.3379], ["H", 0.8333, 0.5, 0.3379], ["H", 0.0, 0.8333, 0.3379], ["H", 0.0, 0.3333, 0.3379], ["Si", 0.9978, 0.5131, 0.0008], ["Si", 0.1687, 0.8344, 0.0015], ["Si", 0.0091, 0.0043, 0.998], ["Si", 0.1638, 0.339, 0.9999], ["Si", 0.3364, 0.6698, 0.0012], ["Si", 0.3313, 0.1659, 0.0004], ["Si", 0.4998, 0.5022, 0.002], ["Si", 0.6645, 0.8346, 0.0002], ["Si", 0.498, 0.9963, 0.0003], ["Si", 0.6676, 0.3302, 0.0005], ["Si", 0.8211, 0.6608, 0.0009], ["Si", 0.83, 0.1707, 0.9972], ["C", 0.1695, 0.669, 0.0146], ["C", 0.3337, 0.0009, 0.0141], ["C", 0.167, 0.1717, 0.0135], ["C", 0.3319, 0.5007, 0.0137], ["C", 0.5007, 0.8347, 0.0153], ["C", 0.5001, 0.3324, 0.0131], ["C", 0.6637, 0.6702, 0.0152], ["C", 0.8377, 0.0044, 0.0103], ["C", 0.6645, 0.1635, 0.0135], ["C", 0.8278, 0.4993, 0.015], ["C", 0.9963, 0.8309, 0.0123], ["C", 0.9955, 0.3384, 0.0121], ["Si", 0.1673, 0.667, 0.055], ["Si", 0.3338, 0.0001, 0.0547], ["Si", 0.1665, 0.1676, 0.0543], ["Si", 0.3329, 0.5, 0.0546], ["Si", 0.5002, 0.8336, 0.0551], ["Si", 0.5001, 0.3328, 0.0543], ["Si", 0.6663, 0.6677, 0.0552], ["Si", 0.8346, 0.0013, 0.0532], ["Si", 0.6665, 0.1659, 0.0543], ["Si", 0.8322, 0.4996, 0.055], ["Si", 0.9989, 0.8329, 0.054], ["Si", 0.9985, 0.3339, 0.0537], ["C", 0.1667, 0.5, 0.0679], ["C", 0.3333, 0.8333, 0.0679], ["C", 0.1667, 1.0, 0.0679], ["C", 0.3333, 0.3333, 0.0679], ["C", 0.5, 0.6667, 0.0679], ["C", 0.5, 0.1667, 0.0679], ["C", 0.6667, 0.5, 0.0679], ["C", 0.8333, 0.8333, 0.0679], ["C", 0.6667, 1.0, 0.0679], ["C", 0.8333, 0.3333, 0.0679], ["C", 0.0, 0.6667, 0.0679], ["C", 0.0, 0.1667, 0.0679], ["Si", 0.1667, 0.5, 0.1088], ["Si", 0.3333, 0.8333, 0.1088], ["Si", 0.1667, 1.0, 0.1088], ["Si", 0.3333, 0.3333, 0.1088], ["Si", 0.5, 0.6667, 0.1088], ["Si", 0.5, 0.1667, 0.1088], ["Si", 0.6667, 0.5, 0.1088], ["Si", 0.8333, 0.8333, 0.1088], ["Si", 0.6667, 1.0, 0.1088], ["Si", 0.8333, 0.3333, 0.1088], ["Si", 0.0, 0.6667, 0.1088], ["Si", 0.0, 0.1667, 0.1088], ["C", 0.1667, 0.6667, 0.1225], ["C", 0.3333, 0.0, 0.1225], ["C", 0.1667, 0.1667, 0.1225], ["C", 0.3333, 0.5, 0.1225], ["C", 0.5, 0.8333, 0.1225], ["C", 0.5, 0.3333, 0.1225], ["C", 0.6667, 0.6667, 0.1225], ["C", 0.8333, 0.0, 0.1225], ["C", 0.6667, 0.1667, 0.1225], ["C", 0.8333, 0.5, 0.1225], ["C", 0.0, 0.8333, 0.1225], ["C", 0.0, 0.3333, 0.1225], ["Si", 0.1667, 0.6667, 0.1633], ["Si", 0.3333, 0.0, 0.1633], ["Si", 0.1667, 0.1667, 0.1633], ["Si", 0.3333, 0.5, 0.1633], ["Si", 0.5, 0.8333, 0.1633], ["Si", 0.5, 0.3333, 0.1633], ["Si", 0.6667, 0.6667, 0.1633], ["Si", 0.8333, 0.0, 0.1633], ["Si", 0.6667, 0.1667, 0.1633], ["Si", 0.8333, 0.5, 0.1633], ["Si", 0.0, 0.8333, 0.1633], ["Si", 0.0, 0.3333, 0.1633], ["C", 1.0, 0.5, 0.1768], ["C", 0.1667, 0.8333, 0.1768], ["C", 0.0, 0.0, 0.1768], ["C", 0.1667, 0.3333, 0.1768], ["C", 0.3333, 0.6667, 0.1768], ["C", 0.3333, 0.1667, 0.1768], ["C", 0.5, 0.5, 0.1768], ["C", 0.6667, 0.8333, 0.1768], ["C", 0.5, 1.0, 0.1768], ["C", 0.6667, 0.3333, 0.1768], ["C", 0.8333, 0.6667, 0.1768], ["C", 0.8333, 0.1667, 0.1768], ["Si", 1.0, 0.5, 0.2177], ["Si", 0.1667, 0.8333, 0.2177], ["Si", 0.0, 0.0, 0.2177], ["Si", 0.1667, 0.3333, 0.2177], ["Si", 0.3333, 0.6667, 0.2177], ["Si", 0.3333, 0.1667, 0.2177], ["Si", 0.5, 0.5, 0.2177], ["Si", 0.6667, 0.8333, 0.2177], ["Si", 0.5, 1.0, 0.2177], ["Si", 0.6667, 0.3333, 0.2177], ["Si", 0.8333, 0.6667, 0.2177], ["Si", 0.8333, 0.1667, 0.2177], ["C", 0.1667, 0.6667, 0.2313], ["C", 0.3333, 0.0, 0.2313], ["C", 0.1667, 0.1667, 0.2313], ["C", 0.3333, 0.5, 0.2313], ["C", 0.5, 0.8333, 0.2313], ["C", 0.5, 0.3333, 0.2313], ["C", 0.6667, 0.6667, 0.2313], ["C", 0.8333, 0.0, 0.2313], ["C", 0.6667, 0.1667, 0.2313], ["C", 0.8333, 0.5, 0.2313], ["C", 0.0, 0.8333, 0.2313], ["C", 0.0, 0.3333, 0.2313], ["H", 0.1667, 0.6667, 0.2545], ["H", 0.3333, 0.0, 0.2545], ["H", 0.1667, 0.1667, 0.2545], ["H", 0.3333, 0.5, 0.2545], ["H", 0.5, 0.8333, 0.2545], ["H", 0.5, 0.3333, 0.2545], ["H", 0.6667, 0.6667, 0.2545], ["H", 0.8333, 0.0, 0.2545], ["H", 0.6667, 0.1667, 0.2545], ["H", 0.8333, 0.5, 0.2545], ["H", 0.0, 0.8333, 0.2545], ["H", 0.0, 0.3333, 0.2545], ["O", 0.9978, 0.037, 0.6273], ["Si", 0.9011, 0.3077, 0.6477], ["O", 0.6902, 0.528, 0.8779], ["O", 0.9932, 0.3056, 0.7777], ["O", 0.8163, 0.1826, 0.9616], ["O", 0.7568, 0.9041, 0.8537], ["B", 0.2195, 0.6038, 0.7346], ["O", 0.0524, 0.0167, 0.9633], ["O", 0.1521, 0.6519, 0.9235], ["O", 0.9236, 0.1583, 0.8788], ["B", 0.2796, 0.2912, 0.8993], ["Si", 0.4169, 0.1852, 0.8377], ["O", 0.3558, 0.6867, 0.9659], ["O", 0.242, 0.2152, 0.7778], ["O", 0.3502, 0.6192, 0.7267], ["B", 0.7067, 0.357, 0.7422], ["B", 0.4328, 0.5937, 0.6411], ["O", 0.4715, 0.0067, 0.6289], ["B", 0.1891, 0.3606, 0.9371], ["O", 0.8548, 0.5745, 0.8404], ["Si", 0.0533, 0.4935, 0.9092], ["O", 0.3738, 0.293, 0.6978], ["O", 0.4104, 0.3792, 0.8869], ["O", 0.3508, 0.6449, 0.6279], ["O", 0.8953, 0.3975, 0.9238], ["O", 0.993, 0.2512, 0.6656], ["O", 0.1787, 0.3143, 0.6267], ["O", 0.1595, 0.3161, 0.8208], ["O", 0.2151, 0.7184, 0.7472], ["O", 0.6178, 0.8079, 0.7095], ["Si", 0.068, 0.7016, 0.9452], ["O", 0.9577, 0.9793, 0.9008], ["O", 0.3297, 0.1503, 0.6264], ["O", 0.8078, 0.3144, 0.7404], ["O", 0.1318, 0.1198, 0.6746], ["O", 0.5379, 0.7584, 0.8141], ["O", 0.6326, 0.4704, 0.9286], ["Si", 0.3116, 0.9336, 0.8042], ["O", 0.4912, 0.8214, 0.9165], ["B", 0.1881, 0.0574, 0.9503], ["B", 0.6225, 0.7848, 0.79], ["O", 0.0946, 0.4735, 0.7322], ["O", 0.5538, 0.641, 0.911], ["O", 0.5619, 0.7267, 0.7643], ["B", 0.0154, 0.1131, 0.8885], ["O", 0.4978, 0.9722, 0.9649], ["Si", 0.9079, 0.8467, 0.7933], ["O", 0.2006, 0.0631, 0.7265], ["O", 0.012, 0.9617, 0.7692], ["O", 0.791, 0.3283, 0.6684], ["Si", 0.6073, 0.6795, 0.6894], ["Si", 0.6369, 0.1931, 0.8796], ["O", 0.9907, 0.5634, 0.9676], ["B", 0.6923, 0.3565, 0.6554], ["Si", 0.7581, 0.2714, 0.9409], ["Si", 0.0542, 0.9, 0.9039], ["O", 0.3144, 0.1404, 0.9656], ["O", 0.4927, 0.1959, 0.8686], ["B", 0.5121, 0.7302, 0.8985], ["O", 0.682, 0.3238, 0.9653], ["B", 0.7401, 0.5843, 0.8514], ["O", 0.6932, 0.8188, 0.6268], ["O", 0.4655, 0.8905, 0.7428], ["B", 0.7581, 0.7503, 0.6409], ["Si", 0.0019, 0.2984, 0.8124], ["O", 0.2693, 0.3002, 0.9291], ["B", 0.0852, 0.8708, 0.8414], ["Si", 0.2574, 0.1241, 0.6944], ["Si", 0.2646, 0.2539, 0.8121], ["Si", 0.5454, 0.3882, 0.7019], ["Si", 0.4967, 0.8281, 0.9514], ["O", 0.9799, 0.754, 0.924], ["O", 0.8658, 0.1493, 0.8244], ["O", 0.0848, 0.8671, 0.8714], ["O", 0.0375, 0.5303, 0.8764], ["O", 0.1547, 0.361, 0.9652], ["O", 0.5929, 0.5523, 0.7108], ["O", 0.9899, 0.4594, 0.6288], ["O", 0.489, 0.5197, 0.6262], ["O", 0.1966, 0.0148, 0.9228], ["O", 0.1745, 0.835, 0.9662], ["B", 0.6444, 0.5388, 0.954], ["O", 0.7688, 0.8678, 0.7934], ["O", 0.752, 0.7412, 0.67], ["O", 0.6462, 0.0602, 0.865], ["O", 0.6692, 0.3371, 0.6264], ["O", 0.8171, 0.1725, 0.6252], ["O", 0.9861, 0.4295, 0.8256], ["O", 0.7755, 0.3301, 0.8657], ["O", 0.6412, 0.8307, 0.9649], ["O", 0.1883, 0.8636, 0.6287], ["O", 0.8239, 0.6853, 0.6267], ["O", 0.6756, 0.648, 0.8373], ["Si", 0.5649, 0.5012, 0.9004], ["O", 0.494, 0.7243, 0.8693], ["Si", 0.1801, 0.0597, 0.7611], ["O", 0.6152, 0.4017, 0.6703], ["Si", 0.9651, 0.4075, 0.7559], ["O", 0.3574, 0.8271, 0.7893], ["O", 0.4488, 0.0766, 0.8184], ["O", 0.9604, 0.5372, 0.7736], ["O", 0.7775, 0.6298, 0.9664], ["O", 0.1617, 0.2007, 0.8836], ["Si", 0.6134, 0.757, 0.8441], ["B", 0.8473, 0.5625, 0.773], ["B", 0.3429, 0.8212, 0.7598], ["O", 0.4407, 0.3348, 0.821], ["O", 0.4638, 0.6207, 0.6694], ["O", 0.8592, 0.686, 0.7829], ["O", 0.2384, 0.1176, 0.834], ["O", 0.2653, 0.9856, 0.775], ["O", 0.5165, 0.5094, 0.9671], ["Si", 0.504, 0.7646, 0.7355], ["O", 0.6437, 0.1859, 0.9148], ["O", 0.144, 0.4119, 0.9148], ["Si", 0.7965, 0.0698, 0.8549], ["O", 0.5922, 0.301, 0.7237], ["Si", 0.0771, 0.1794, 0.6488], ["Si", 0.3286, 0.0107, 0.6419], ["Si", 0.9134, 0.4681, 0.8519], ["O", 0.7177, 0.4617, 0.7609], ["O", 0.1865, 0.8467, 0.8278], ["O", 0.3206, 0.0329, 0.6764], ["O", 0.9804, 0.8781, 0.8254]]}, "structure_after_r2scan": {"lattice_angstrom": [[9.228, 5.328, 0.0], [-9.228, 5.328, 0.0], [0.0, 0.0, 46.264]], "sites_fractional": [["Si", 0.9997, 0.4928, 0.5936], ["Si", 0.1683, 0.8365, 0.5933], ["Si", 0.0008, 0.0074, 0.5925], ["Si", 0.1696, 0.33, 0.5914], ["Si", 0.3359, 0.6629, 0.5931], ["Si", 0.3331, 0.1652, 0.591], ["Si", 0.4981, 0.502, 0.5911], ["Si", 0.6722, 0.8317, 0.5917], ["Si", 0.4967, 0.001, 0.5932], ["Si", 0.6669, 0.3345, 0.5915], ["Si", 0.8329, 0.6685, 0.5912], ["Si", 0.8291, 0.1659, 0.5904], ["C", 0.1669, 0.6655, 0.5815], ["C", 0.3328, 0.9986, 0.5777], ["C", 0.1682, 0.1657, 0.5776], ["C", 0.3312, 0.4983, 0.5777], ["C", 0.5024, 0.8343, 0.5807], ["C", 0.4997, 0.3347, 0.5791], ["C", 0.6662, 0.6648, 0.5772], ["C", 0.8328, 0.0007, 0.5782], ["C", 0.6625, 0.1657, 0.5783], ["C", 0.8365, 0.5015, 0.5795], ["C", 0.0015, 0.8371, 0.5799], ["C", 0.0013, 0.3307, 0.5783], ["Si", 0.1666, 0.6662, 0.539], ["Si", 0.3332, 0.9996, 0.5376], ["Si", 0.1667, 0.1661, 0.5375], ["Si", 0.3325, 0.4995, 0.5375], ["Si", 0.5006, 0.8338, 0.5387], ["Si", 0.4998, 0.3336, 0.538], ["Si", 0.6663, 0.6661, 0.5373], ["Si", 0.8333, 1.0, 0.5377], ["Si", 0.665, 0.1659, 0.5378], ["Si", 0.8342, 0.5003, 0.5382], ["Si", 0.0008, 0.8347, 0.5384], ["Si", 0.0006, 0.3331, 0.5378], ["C", 0.1667, 0.5, 0.5244], ["C", 0.3333, 0.8333, 0.5244], ["C", 0.1667, 1.0, 0.5244], ["C", 0.3333, 0.3333, 0.5244], ["C", 0.5, 0.6667, 0.5244], ["C", 0.5, 0.1667, 0.5244], ["C", 0.6667, 0.5, 0.5244], ["C", 0.8333, 0.8333, 0.5244], ["C", 0.6667, 1.0, 0.5244], ["C", 0.8333, 0.3333, 0.5244], ["C", 0.0, 0.6667, 0.5244], ["C", 0.0, 0.1667, 0.5244], ["Si", 0.1667, 0.5, 0.4835], ["Si", 0.3333, 0.8333, 0.4835], ["Si", 0.1667, 1.0, 0.4835], ["Si", 0.3333, 0.3333, 0.4835], ["Si", 0.5, 0.6667, 0.4835], ["Si", 0.5, 0.1667, 0.4835], ["Si", 0.6667, 0.5, 0.4835], ["Si", 0.8333, 0.8333, 0.4835], ["Si", 0.6667, 1.0, 0.4835], ["Si", 0.8333, 0.3333, 0.4835], ["Si", 0.0, 0.6667, 0.4835], ["Si", 0.0, 0.1667, 0.4835], ["C", 0.1667, 0.6667, 0.4699], ["C", 0.3333, 0.0, 0.4699], ["C", 0.1667, 0.1667, 0.4699], ["C", 0.3333, 0.5, 0.4699], ["C", 0.5, 0.8333, 0.4699], ["C", 0.5, 0.3333, 0.4699], ["C", 0.6667, 0.6667, 0.4699], ["C", 0.8333, 0.0, 0.4699], ["C", 0.6667, 0.1667, 0.4699], ["C", 0.8333, 0.5, 0.4699], ["C", 0.0, 0.8333, 0.4699], ["C", 0.0, 0.3333, 0.4699], ["Si", 0.1667, 0.6667, 0.4291], ["Si", 0.3333, 0.0, 0.4291], ["Si", 0.1667, 0.1667, 0.4291], ["Si", 0.3333, 0.5, 0.4291], ["Si", 0.5, 0.8333, 0.4291], ["Si", 0.5, 0.3333, 0.4291], ["Si", 0.6667, 0.6667, 0.4291], ["Si", 0.8333, 0.0, 0.4291], ["Si", 0.6667, 0.1667, 0.4291], ["Si", 0.8333, 0.5, 0.4291], ["Si", 0.0, 0.8333, 0.4291], ["Si", 0.0, 0.3333, 0.4291], ["C", 1.0, 0.5, 0.4156], ["C", 0.1667, 0.8333, 0.4156], ["C", 0.0, 0.0, 0.4156], ["C", 0.1667, 0.3333, 0.4156], ["C", 0.3333, 0.6667, 0.4156], ["C", 0.3333, 0.1667, 0.4156], ["C", 0.5, 0.5, 0.4156], ["C", 0.6667, 0.8333, 0.4156], ["C", 0.5, 1.0, 0.4156], ["C", 0.6667, 0.3333, 0.4156], ["C", 0.8333, 0.6667, 0.4156], ["C", 0.8333, 0.1667, 0.4156], ["Si", 1.0, 0.5, 0.3747], ["Si", 0.1667, 0.8333, 0.3747], ["Si", 0.0, 0.0, 0.3747], ["Si", 0.1667, 0.3333, 0.3747], ["Si", 0.3333, 0.6667, 0.3747], ["Si", 0.3333, 0.1667, 0.3747], ["Si", 0.5, 0.5, 0.3747], ["Si", 0.6667, 0.8333, 0.3747], ["Si", 0.5, 1.0, 0.3747], ["Si", 0.6667, 0.3333, 0.3747], ["Si", 0.8333, 0.6667, 0.3747], ["Si", 0.8333, 0.1667, 0.3747], ["C", 0.1667, 0.6667, 0.361], ["C", 0.3333, 0.0, 0.361], ["C", 0.1667, 0.1667, 0.361], ["C", 0.3333, 0.5, 0.361], ["C", 0.5, 0.8333, 0.361], ["C", 0.5, 0.3333, 0.361], ["C", 0.6667, 0.6667, 0.361], ["C", 0.8333, 0.0, 0.361], ["C", 0.6667, 0.1667, 0.361], ["C", 0.8333, 0.5, 0.361], ["C", 0.0, 0.8333, 0.361], ["C", 0.0, 0.3333, 0.361], ["H", 0.1667, 0.6667, 0.3379], ["H", 0.3333, 0.0, 0.3379], ["H", 0.1667, 0.1667, 0.3379], ["H", 0.3333, 0.5, 0.3379], ["H", 0.5, 0.8333, 0.3379], ["H", 0.5, 0.3333, 0.3379], ["H", 0.6667, 0.6667, 0.3379], ["H", 0.8333, 0.0, 0.3379], ["H", 0.6667, 0.1667, 0.3379], ["H", 0.8333, 0.5, 0.3379], ["H", 0.0, 0.8333, 0.3379], ["H", 0.0, 0.3333, 0.3379], ["Si", 0.9985, 0.511, 0.001], ["Si", 0.1685, 0.8328, 0.0016], ["Si", 0.0093, 0.0033, 0.9982], ["Si", 0.1647, 0.3375, 0.0001], ["Si", 0.3364, 0.6684, 0.0012], ["Si", 0.3321, 0.1651, 0.0006], ["Si", 0.5005, 0.5014, 0.0018], ["Si", 0.665, 0.8334, 0.0003], ["Si", 0.4985, 0.9951, 0.0001], ["Si", 0.6689, 0.3292, 0.0004], ["Si", 0.8223, 0.6601, 0.0011], ["Si", 0.831, 0.1695, 0.9974], ["C", 0.1698, 0.6679, 0.0146], ["C", 0.3342, 0.9998, 0.014], ["C", 0.1676, 0.1709, 0.0136], ["C", 0.3327, 0.4997, 0.0137], ["C", 0.501, 0.8336, 0.0152], ["C", 0.501, 0.3318, 0.0129], ["C", 0.6644, 0.6693, 0.0152], ["C", 0.838, 0.0031, 0.0103], ["C", 0.6649, 0.1623, 0.0135], ["C", 0.8289, 0.4983, 0.015], ["C", 0.9968, 0.8303, 0.0124], ["C", 0.9966, 0.3371, 0.0121], ["Si", 0.1675, 0.6668, 0.0549], ["Si", 0.334, 0.9998, 0.0546], ["Si", 0.1666, 0.1675, 0.0543], ["Si", 0.3332, 0.4999, 0.0546], ["Si", 0.5001, 0.8334, 0.055], ["Si", 0.5003, 0.3325, 0.0542], ["Si", 0.6663, 0.6675, 0.0551], ["Si", 0.8346, 0.0009, 0.0532], ["Si", 0.6663, 0.1655, 0.0542], ["Si", 0.8322, 0.4993, 0.0549], ["Si", 0.9988, 0.8326, 0.054], ["Si", 0.9986, 0.3337, 0.0538], ["C", 0.1667, 0.5, 0.0679], ["C", 0.3333, 0.8333, 0.0679], ["C", 0.1667, 1.0, 0.0679], ["C", 0.3333, 0.3333, 0.0679], ["C", 0.5, 0.6667, 0.0679], ["C", 0.5, 0.1667, 0.0679], ["C", 0.6667, 0.5, 0.0679], ["C", 0.8333, 0.8333, 0.0679], ["C", 0.6667, 1.0, 0.0679], ["C", 0.8333, 0.3333, 0.0679], ["C", 0.0, 0.6667, 0.0679], ["C", 0.0, 0.1667, 0.0679], ["Si", 0.1667, 0.5, 0.1088], ["Si", 0.3333, 0.8333, 0.1088], ["Si", 0.1667, 1.0, 0.1088], ["Si", 0.3333, 0.3333, 0.1088], ["Si", 0.5, 0.6667, 0.1088], ["Si", 0.5, 0.1667, 0.1088], ["Si", 0.6667, 0.5, 0.1088], ["Si", 0.8333, 0.8333, 0.1088], ["Si", 0.6667, 1.0, 0.1088], ["Si", 0.8333, 0.3333, 0.1088], ["Si", 0.0, 0.6667, 0.1088], ["Si", 0.0, 0.1667, 0.1088], ["C", 0.1667, 0.6667, 0.1225], ["C", 0.3333, 0.0, 0.1225], ["C", 0.1667, 0.1667, 0.1225], ["C", 0.3333, 0.5, 0.1225], ["C", 0.5, 0.8333, 0.1225], ["C", 0.5, 0.3333, 0.1225], ["C", 0.6667, 0.6667, 0.1225], ["C", 0.8333, 0.0, 0.1225], ["C", 0.6667, 0.1667, 0.1225], ["C", 0.8333, 0.5, 0.1225], ["C", 0.0, 0.8333, 0.1225], ["C", 0.0, 0.3333, 0.1225], ["Si", 0.1667, 0.6667, 0.1633], ["Si", 0.3333, 0.0, 0.1633], ["Si", 0.1667, 0.1667, 0.1633], ["Si", 0.3333, 0.5, 0.1633], ["Si", 0.5, 0.8333, 0.1633], ["Si", 0.5, 0.3333, 0.1633], ["Si", 0.6667, 0.6667, 0.1633], ["Si", 0.8333, 0.0, 0.1633], ["Si", 0.6667, 0.1667, 0.1633], ["Si", 0.8333, 0.5, 0.1633], ["Si", 0.0, 0.8333, 0.1633], ["Si", 0.0, 0.3333, 0.1633], ["C", 1.0, 0.5, 0.1768], ["C", 0.1667, 0.8333, 0.1768], ["C", 0.0, 0.0, 0.1768], ["C", 0.1667, 0.3333, 0.1768], ["C", 0.3333, 0.6667, 0.1768], ["C", 0.3333, 0.1667, 0.1768], ["C", 0.5, 0.5, 0.1768], ["C", 0.6667, 0.8333, 0.1768], ["C", 0.5, 1.0, 0.1768], ["C", 0.6667, 0.3333, 0.1768], ["C", 0.8333, 0.6667, 0.1768], ["C", 0.8333, 0.1667, 0.1768], ["Si", 1.0, 0.5, 0.2177], ["Si", 0.1667, 0.8333, 0.2177], ["Si", 0.0, 0.0, 0.2177], ["Si", 0.1667, 0.3333, 0.2177], ["Si", 0.3333, 0.6667, 0.2177], ["Si", 0.3333, 0.1667, 0.2177], ["Si", 0.5, 0.5, 0.2177], ["Si", 0.6667, 0.8333, 0.2177], ["Si", 0.5, 1.0, 0.2177], ["Si", 0.6667, 0.3333, 0.2177], ["Si", 0.8333, 0.6667, 0.2177], ["Si", 0.8333, 0.1667, 0.2177], ["C", 0.1667, 0.6667, 0.2313], ["C", 0.3333, 0.0, 0.2313], ["C", 0.1667, 0.1667, 0.2313], ["C", 0.3333, 0.5, 0.2313], ["C", 0.5, 0.8333, 0.2313], ["C", 0.5, 0.3333, 0.2313], ["C", 0.6667, 0.6667, 0.2313], ["C", 0.8333, 0.0, 0.2313], ["C", 0.6667, 0.1667, 0.2313], ["C", 0.8333, 0.5, 0.2313], ["C", 0.0, 0.8333, 0.2313], ["C", 0.0, 0.3333, 0.2313], ["H", 0.1667, 0.6667, 0.2545], ["H", 0.3333, 0.0, 0.2545], ["H", 0.1667, 0.1667, 0.2545], ["H", 0.3333, 0.5, 0.2545], ["H", 0.5, 0.8333, 0.2545], ["H", 0.5, 0.3333, 0.2545], ["H", 0.6667, 0.6667, 0.2545], ["H", 0.8333, 0.0, 0.2545], ["H", 0.6667, 0.1667, 0.2545], ["H", 0.8333, 0.5, 0.2545], ["H", 0.0, 0.8333, 0.2545], ["H", 0.0, 0.3333, 0.2545], ["O", 0.0003, 0.0375, 0.6276], ["Si", 0.9036, 0.3088, 0.6475], ["O", 0.6954, 0.5124, 0.8783], ["O", 0.9954, 0.2898, 0.7771], ["O", 0.8191, 0.1807, 0.9617], ["O", 0.7595, 0.897, 0.8527], ["B", 0.2337, 0.5858, 0.7356], ["O", 0.0536, 0.0155, 0.9634], ["O", 0.152, 0.6507, 0.9232], ["O", 0.9271, 0.1533, 0.8781], ["B", 0.2834, 0.2886, 0.8996], ["Si", 0.4254, 0.1851, 0.8377], ["O", 0.3561, 0.6845, 0.9659], ["O", 0.2678, 0.2205, 0.7772], ["O", 0.3624, 0.6031, 0.726], ["B", 0.7278, 0.3705, 0.7405], ["B", 0.4371, 0.5971, 0.6409], ["O", 0.4717, 0.0067, 0.6288], ["B", 0.1915, 0.3579, 0.9374], ["O", 0.861, 0.5664, 0.8404], ["Si", 0.0561, 0.491, 0.9093], ["O", 0.3735, 0.2862, 0.7016], ["O", 0.4152, 0.3762, 0.8873], ["O", 0.3535, 0.6469, 0.628], ["O", 0.8973, 0.3951, 0.9235], ["O", 0.995, 0.252, 0.6656], ["O", 0.1803, 0.3146, 0.6267], ["O", 0.1674, 0.3122, 0.8196], ["O", 0.2326, 0.6947, 0.7513], ["O", 0.6294, 0.8021, 0.7108], ["Si", 0.0679, 0.6977, 0.9455], ["O", 0.9606, 0.9768, 0.901], ["O", 0.3292, 0.149, 0.6264], ["O", 0.8184, 0.3144, 0.7396], ["O", 0.1368, 0.1247, 0.6751], ["O", 0.5408, 0.7353, 0.8134], ["O", 0.6352, 0.4668, 0.9292], ["Si", 0.3158, 0.9311, 0.8049], ["O", 0.494, 0.8139, 0.9166], ["B", 0.1893, 0.0563, 0.9508], ["B", 0.6268, 0.755, 0.7899], ["O", 0.1063, 0.459, 0.7318], ["O", 0.569, 0.6426, 0.9092], ["O", 0.5676, 0.6896, 0.7644], ["B", 0.0195, 0.1098, 0.8883], ["O", 0.4989, 0.9695, 0.9646], ["Si", 0.9251, 0.8487, 0.7938], ["O", 0.1962, 0.0516, 0.727], ["O", 0.023, 0.9831, 0.7725], ["O", 0.7928, 0.329, 0.6683], ["Si", 0.6158, 0.6792, 0.6886], ["Si", 0.6424, 0.1868, 0.8795], ["O", 0.992, 0.5591, 0.9675], ["B", 0.6885, 0.3479, 0.6551], ["Si", 0.7612, 0.2688, 0.9411], ["Si", 0.0562, 0.897, 0.9047], ["O", 0.3155, 0.1402, 0.9657], ["O", 0.4984, 0.1905, 0.8687], ["B", 0.5188, 0.7276, 0.8981], ["O", 0.6849, 0.3218, 0.9652], ["B", 0.7469, 0.5742, 0.8522], ["O", 0.697, 0.8195, 0.6266], ["O", 0.4822, 0.8684, 0.7475], ["B", 0.7629, 0.7518, 0.6403], ["Si", 0.0071, 0.2885, 0.8119], ["O", 0.2714, 0.2978, 0.9291], ["B", 0.0908, 0.8672, 0.8427], ["Si", 0.2566, 0.1199, 0.6953], ["Si", 0.2783, 0.2563, 0.8117], ["Si", 0.546, 0.381, 0.7022], ["Si", 0.4978, 0.825, 0.9515], ["O", 0.9794, 0.7506, 0.9245], ["O", 0.8716, 0.1388, 0.8238], ["O", 0.0893, 0.8635, 0.8726], ["O", 0.0429, 0.5237, 0.8761], ["O", 0.1554, 0.3571, 0.9653], ["O", 0.6004, 0.5483, 0.7088], ["O", 0.9921, 0.4599, 0.6287], ["O", 0.4911, 0.521, 0.6261], ["O", 0.1981, 0.0125, 0.9233], ["O", 0.1739, 0.8315, 0.9662], ["B", 0.6461, 0.5377, 0.9542], ["O", 0.7718, 0.8417, 0.7929], ["O", 0.7607, 0.7453, 0.6695], ["O", 0.6498, 0.053, 0.8648], ["O", 0.673, 0.3363, 0.626], ["O", 0.8193, 0.1735, 0.6253], ["O", 0.9907, 0.4185, 0.8254], ["O", 0.7812, 0.3206, 0.8649], ["O", 0.642, 0.8283, 0.965], ["O", 0.1885, 0.863, 0.6287], ["O", 0.8256, 0.6837, 0.6263], ["O", 0.6822, 0.64, 0.8391], ["Si", 0.5717, 0.4965, 0.9004], ["O", 0.4975, 0.7216, 0.8689], ["Si", 0.1887, 0.0607, 0.7618], ["O", 0.5976, 0.3762, 0.6697], ["Si", 0.9757, 0.3962, 0.7552], ["O", 0.3647, 0.8229, 0.7926], ["O", 0.4549, 0.0778, 0.8177], ["O", 0.9789, 0.5268, 0.7738], ["O", 0.7792, 0.6286, 0.9665], ["O", 0.1659, 0.1984, 0.8837], ["Si", 0.617, 0.7473, 0.8441], ["B", 0.8839, 0.5753, 0.7708], ["B", 0.3577, 0.8009, 0.7637], ["O", 0.4527, 0.3373, 0.8218], ["O", 0.4726, 0.6277, 0.669], ["O", 0.9163, 0.7052, 0.7814], ["O", 0.2477, 0.1196, 0.8338], ["O", 0.2607, 0.973, 0.7757], ["O", 0.5179, 0.5095, 0.9668], ["Si", 0.5152, 0.7432, 0.7368], ["O", 0.6493, 0.1812, 0.9147], ["O", 0.1477, 0.4111, 0.9152], ["Si", 0.8, 0.0626, 0.8544], ["O", 0.6046, 0.3066, 0.7245], ["Si", 0.0796, 0.1803, 0.6489], ["Si", 0.3286, 0.0097, 0.6418], ["Si", 0.9197, 0.4593, 0.8516], ["O", 0.756, 0.4916, 0.7561], ["O", 0.1949, 0.8477, 0.8294], ["O", 0.32, 0.031, 0.6764], ["O", 0.9864, 0.8753, 0.8268]]}, "definitions": "The barrier for holes is the channel's valence edge less the insulator's, and that for electrons is the insulator's conduction edge less the channel's. By our own rule, the glass's valence edge passes over one filled level for every 20 anions, which in oxides usually puts it 0.2 to 0.7 eV under the highest, and with nitrogen can put it further. Its conduction edge passes over up to as many empty levels that are spread over fewer than ten atoms.", "run_times": ["r²SCAN and HSE06 on the channel's crystal (8 atoms): 8 s on 16 vCPUs (Intel Xeon).", "melt, quench and vibrations of the glass with PET-MAD, 6 runs (126 atoms): 2,717 to 3,313 s each on 4 vCPUs (AMD EPYC).", "r²SCAN relaxation of the glass in the DFT code, 6 runs (126 atoms): 132 to 753 s each on 16 vCPUs (AMD EPYC, Intel Xeon).", "levels of the glass in the DFT code, once with HSE06 and twice with dielectric-dependent PBE0, 6 runs (126 atoms): 256 to 640 s each on 16 vCPUs (AMD EPYC, Intel Xeon).", "melt and quench of the insulator on the channel with PET-MAD, 10 runs (292 atoms): 776 to 1,796 s each on 16 vCPUs (AMD EPYC, Intel Xeon).", "r²SCAN relaxation of the stack in the DFT code, 10 runs (388 atoms): 142 to 260 s each on 16 vCPUs (AMD EPYC, Intel Xeon)."]}